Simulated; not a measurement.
{"material": "amorphous SiO₂/largely crystalline HfO₂ with an oxide layer of 75% Pb and 25% Sc", "family": "dipole layers between amorphous silica and largely crystalline hafnia", "design": {"dopant": "Sc", "codopant": "Pb", "share": 75}, "added_cations_1e14_per_cm2": {"Pb": 5.44, "Sc": 1.81}, "method": "Learned potentials made this structure. NEP89 quenched the two films, and PET-MAD relaxed them, and then, with every mass set to 25 u, melted the middle of the stack at 5000 K, held it at 3200 K for 4.5 ps, cooled it to 1400 K in 9 ps and then to 100 K, and relaxed it. r²SCAN at 500 eV (PAW, Γ point, dipole correction) then relaxed it for up to 12 steps, towards 0.12 eV/Å. Atoms tagged 0 stayed where the potentials put them, and those tagged 2 moved as one body. The undoped stacks' and crystalline oxides' values were calculated beforehand in the DFT code, with the same PAW files. A threshold shift is the vacuum step of a blank, which is the same stack with a layer of HfO₂, less this stack's.", "check_against_measurements": "This method missed its check: for six elements, differences between mean shifts were 0.32 V off, where 0.25 was allowed and predicting no change gives 0.44. That supports a large change's direction, and not its size. The other quantities are unchecked. No measured shift was compared for Pb. Measured with Sc alone, in other stacks: −0.05 V for a whole film of its oxide, with fixed charge taken out (Adachi et al., ECS Transactions 11(4), 157, 2007).", "limits": "There is no silicon channel, gate metal or fixed charge, and the layer was put at the interface by hand. The potentials have no explicit long-range electrostatics. PET-MAD's energies favour large dipoles more than r²SCAN's do, so it probably exaggerates differences between layers. The slab's free faces can set its gap. The melt's height is fixed by an assumed volume for each oxide, which the added thickness mostly repeats.", "note": "This is one small glass. Its step scatters from glass to glass by 0.6 to 1.2 V, depending on the layer, so only the mean of many is a prediction. A state's shares are as the DFT code divides it among the atoms, and another division would give other shares.", "zero_of_the_shifts": "The blank only adds HfO₂ to HfO₂, which should shift nothing, yet its vacuum step lies 0.26 ± 0.05 V from that of the stack with no layer, for an unknown cause. So the zero of these shifts is unsure by about that much, and those from the blank were mostly more negative than the measured ones.", "threshold_shift_of_all_cells_V": {"mean": -0.781, "standard_error": 0.069, "cells": 127, "mean_from_the_stack_with_no_layer": -0.507}, "r2SCAN": {"vacuum_step_hafnia_less_silica_eV": -0.429, "slab_gap_eV": 2.693, "highest_filled_state_shares": {"O": 0.72, "Si": 0.01, "Hf": 0.01, "Pb": 0.24, "Sc": 0.01}, "lowest_empty_state_shares": {"O": 0.34, "Si": 0.02, "Hf": 0.01, "Pb": 0.63, "Sc": 0.0}, "threshold_shift_V": -0.673, "largest_force_left_eV_per_angstrom": 0.109, "dopants": {"Pb": {"effective_coordination_number": 3.62, "oxygen_bond_angstrom": 2.309, "share_of_its_oxygens_on_Si": 0.37, "share_of_its_oxygens_on_Hf": 0.63}, "Sc": {"effective_coordination_number": 5.23, "oxygen_bond_angstrom": 2.082, "share_of_its_oxygens_on_Si": 0.18, "share_of_its_oxygens_on_Hf": 0.73}}, "Si_O_Si_bridges": 45, "oxygens_on_one_Si": 6, "O_O_bonds": 0}, "structure_from_the_learned_potentials": {"cell_angstrom": [10.5, 10.5, 29.0], "elements": "O Si O Si O O Si Si O Si O Si O O O O Si O O O O Si Si O O O Si O O O O O Si O O O O Si O O O O Si O O Si Si Si O O O Si O O Si O O O O O O Si Si O O O O O Si Si Si Si O O O O O Hf O Hf O Hf O O O O Hf O O O Hf O O O Hf Hf O O O O O Hf O O O Hf O O O O O Hf Hf Hf Hf Hf Hf O O Hf O O O O Hf Hf O Hf O O Hf O Hf O O O O Hf Hf Hf O O O O O O Pb Pb Sc Pb O O Sc O O O O Pb Pb Pb O", "tags": "11000111100000111010100001100110101010001001010000001100100111111111110012121112111122121221121111122122122212211212212221221212222211112212121111111111111111111", "positions_angstrom": [[0.076, 10.102, 11.633], [4.359, 2.222, 12.972], [5.775, 4.204, 5.348], [0.482, 7.724, 5.992], [7.397, 4.171, 7.358], [2.703, 3.641, 9.766], [5.433, 0.111, 10.72], [4.147, 8.182, 11.531], [3.692, 1.325, 14.14], [7.151, 4.893, 5.911], [1.87, 5.605, 8.227], [2.647, 4.184, 8.237], [4.549, 8.046, 6.249], [10.038, 4.964, 7.223], [5.373, 3.174, 13.853], [6.64, 5.587, 10.687], [6.174, 6.743, 9.687], [0.224, 9.252, 5.447], [7.52, 7.694, 9.574], [6.677, 8.81, 7.362], [5.137, 1.425, 11.702], [1.114, 0.074, 5.9], [10.056, 5.0, 5.592], [2.691, 8.866, 8.153], [0.391, 0.531, 7.268], [0.947, 4.556, 11.547], [2.031, 3.35, 11.214], [0.072, 7.45, 7.567], [1.223, 1.496, 5.119], [10.162, 5.906, 9.729], [7.188, 3.508, 11.96], [8.544, 4.627, 5.087], [2.884, 9.716, 9.502], [0.797, 4.043, 5.111], [1.14, 2.022, 11.346], [3.434, 2.932, 5.403], [6.803, 10.145, 9.827], [5.918, 7.465, 6.88], [4.088, 4.281, 7.502], [10.306, 6.548, 5.109], [3.783, 7.427, 12.858], [8.363, 1.619, 7.453], [0.286, 5.98, 8.248], [9.257, 3.514, 10.453], [2.669, 10.062, 5.953], [7.301, 5.089, 12.088], [9.507, 0.617, 8.075], [7.537, 9.067, 8.708], [5.611, 6.534, 8.173], [2.092, 7.518, 5.94], [8.942, 9.605, 8.18], [4.738, 3.371, 6.305], [7.03, 2.534, 9.47], [9.843, 1.142, 9.559], [7.131, 2.637, 7.843], [1.788, 3.089, 7.365], [8.902, 5.545, 12.064], [5.706, 2.26, 7.076], [6.842, 6.506, 5.943], [6.545, 5.502, 13.48], [4.299, 0.028, 9.561], [7.939, 2.598, 10.842], [5.502, 4.653, 14.508], [4.872, 7.352, 10.373], [3.247, 3.25, 12.285], [2.81, 8.773, 10.821], [5.201, 9.418, 11.833], [1.707, 0.266, 9.598], [0.535, 0.728, 10.595], [9.943, 4.876, 10.966], [1.808, 2.898, 5.727], [3.081, 8.616, 6.587], [0.38, 0.309, 18.248], [2.059, 9.022, 23.909], [9.05, 2.741, 20.176], [5.56, 9.02, 23.905], [2.086, 7.999, 20.0], [0.333, 6.874, 19.741], [3.774, 5.304, 18.103], [3.81, 2.623, 23.471], [7.137, 0.206, 18.258], [3.996, 1.526, 19.767], [5.295, 0.022, 16.247], [9.008, 10.107, 16.433], [3.812, 4.092, 22.08], [7.312, 4.091, 22.089], [5.681, 4.126, 18.459], [2.068, 6.579, 23.853], [7.463, 8.198, 18.027], [0.309, 4.095, 22.092], [7.309, 2.618, 23.475], [0.244, 5.414, 18.249], [5.604, 0.299, 20.316], [9.059, 6.578, 23.86], [3.748, 6.768, 19.736], [0.324, 1.603, 19.799], [2.25, 3.026, 16.591], [5.519, 7.98, 19.69], [2.071, 5.458, 20.16], [2.063, 3.771, 23.901], [7.314, 1.366, 21.889], [5.513, 9.198, 17.917], [3.818, 6.62, 21.894], [0.302, 1.369, 21.894], [2.498, 7.426, 15.494], [5.562, 5.209, 22.377], [0.307, 9.341, 22.095], [7.312, 6.619, 21.898], [3.603, 8.033, 17.997], [3.808, 9.34, 22.088], [9.058, 3.77, 23.908], [9.053, 4.158, 18.764], [1.881, 4.065, 18.234], [3.811, 7.871, 23.481], [2.06, 9.463, 18.506], [0.309, 7.874, 23.488], [9.06, 5.21, 22.384], [2.015, 0.208, 20.22], [5.561, 1.326, 23.841], [7.31, 7.871, 23.485], [3.808, 1.365, 21.889], [9.072, 0.215, 20.128], [7.312, 9.338, 22.09], [5.561, 6.576, 23.854], [9.107, 9.471, 18.406], [0.308, 2.622, 23.479], [7.414, 5.525, 18.253], [5.561, 10.454, 22.372], [0.312, 6.621, 21.903], [9.058, 9.022, 23.913], [2.058, 10.458, 22.377], [5.557, 3.768, 23.901], [7.296, 6.942, 19.772], [5.64, 2.838, 20.054], [9.065, 5.474, 20.28], [9.05, 7.971, 19.97], [2.058, 1.33, 23.845], [9.058, 10.458, 22.378], [7.273, 1.54, 19.811], [2.063, 5.211, 22.379], [4.472, 2.579, 17.908], [9.056, 1.327, 23.852], [2.174, 2.689, 19.656], [5.54, 5.459, 20.127], [0.317, 8.287, 18.191], [7.423, 2.961, 18.171], [8.57, 9.77, 12.221], [2.187, 6.161, 13.72], [3.944, 6.57, 16.419], [3.76, 9.356, 14.694], [8.148, 1.253, 11.668], [6.071, 4.735, 16.045], [3.623, 1.506, 16.356], [5.545, 7.775, 16.327], [3.874, 0.046, 18.413], [2.273, 10.44, 16.385], [4.054, 5.348, 14.685], [7.524, 6.725, 16.187], [7.294, 1.105, 16.157], [0.36, 1.094, 16.075], [0.063, 2.919, 18.159]]}, "structure_after_r2SCAN": {"cell_angstrom": [10.5, 10.5, 29.0], "elements": "O Si O Si O O Si Si O Si O Si O O O O Si O O O O Si Si O O O Si O O O O O Si O O O O Si O O O O Si O O Si Si Si O O O Si O O Si O O O O O O Si Si O O O O O Si Si Si Si O O O O O Hf O Hf O Hf O O O O Hf O O O Hf O O O Hf Hf O O O O O Hf O O O Hf O O O O O Hf Hf Hf Hf Hf Hf O O Hf O O O O Hf Hf O Hf O O Hf O Hf O O O O Hf Hf Hf O O O O O O Pb Pb Sc Pb O O Sc O O O O Pb Pb Pb O", "tags": "11000111100000111010100001100110101010001001010000001100100111111111110012121112111122121221121111122122122212211212212221221212222211112212121111111111111111111", "positions_angstrom": [[0.165, 10.104, 11.622], [4.494, 2.235, 12.829], [5.775, 4.204, 5.348], [0.482, 7.724, 5.992], [7.397, 4.171, 7.358], [2.721, 3.612, 9.738], [5.483, 0.095, 10.64], [4.171, 8.122, 11.478], [3.825, 1.259, 13.899], [7.151, 4.893, 5.911], [1.87, 5.605, 8.227], [2.647, 4.184, 8.237], [4.549, 8.046, 6.249], [10.038, 4.964, 7.223], [5.478, 3.157, 13.786], [6.815, 5.453, 10.501], [6.227, 6.681, 9.668], [0.224, 9.252, 5.447], [7.514, 7.704, 9.58], [6.677, 8.81, 7.362], [5.276, 1.436, 11.577], [1.114, 0.074, 5.9], [10.056, 5.0, 5.592], [2.691, 8.866, 8.153], [0.391, 0.531, 7.268], [1.03, 4.57, 11.537], [2.093, 3.352, 11.204], [0.072, 7.45, 7.567], [1.223, 1.496, 5.119], [10.182, 5.91, 9.728], [7.315, 3.461, 11.949], [8.544, 4.627, 5.087], [2.92, 9.733, 9.475], [0.797, 4.043, 5.111], [1.187, 2.033, 11.365], [3.434, 2.932, 5.403], [6.842, 10.175, 9.766], [5.918, 7.465, 6.88], [4.088, 4.281, 7.502], [10.306, 6.548, 5.109], [3.743, 7.435, 12.813], [8.363, 1.619, 7.453], [0.286, 5.98, 8.248], [9.357, 3.489, 10.435], [2.669, 10.062, 5.953], [7.4, 5.05, 11.962], [9.507, 0.617, 8.075], [7.537, 9.067, 8.708], [5.611, 6.534, 8.173], [2.092, 7.518, 5.94], [8.942, 9.605, 8.18], [4.738, 3.371, 6.305], [7.089, 2.535, 9.466], [9.884, 1.138, 9.55], [7.131, 2.637, 7.843], [1.788, 3.089, 7.365], [8.985, 5.522, 12.035], [5.706, 2.26, 7.076], [6.842, 6.506, 5.943], [6.577, 5.545, 13.261], [4.338, 0.026, 9.492], [8.042, 2.557, 10.811], [5.646, 4.68, 14.352], [4.942, 7.157, 10.47], [3.369, 3.264, 12.194], [2.87, 8.735, 10.738], [5.237, 9.374, 11.714], [1.768, 0.306, 9.591], [0.588, 0.745, 10.586], [10.028, 4.859, 10.952], [1.808, 2.898, 5.727], [3.081, 8.616, 6.587], [0.891, 0.492, 17.791], [2.613, 9.183, 23.456], [9.592, 2.921, 19.74], [6.114, 9.181, 23.452], [2.618, 8.146, 19.569], [0.877, 7.032, 19.293], [4.286, 5.488, 17.736], [4.364, 2.784, 23.018], [7.7, 0.384, 17.812], [4.557, 1.72, 19.345], [5.853, 0.184, 15.821], [9.534, 10.283, 15.956], [4.366, 4.253, 21.627], [7.866, 4.252, 21.636], [6.222, 4.307, 18.023], [2.622, 6.74, 23.4], [8.011, 8.366, 17.548], [0.863, 4.256, 21.639], [7.863, 2.779, 23.022], [0.806, 5.577, 17.799], [6.148, 0.443, 19.838], [9.613, 6.739, 23.407], [4.295, 6.952, 19.334], [0.862, 1.765, 19.356], [2.757, 3.083, 16.214], [6.093, 8.148, 19.264], [2.607, 5.613, 19.734], [2.617, 3.932, 23.448], [7.868, 1.527, 21.436], [6.076, 9.391, 17.519], [4.372, 6.782, 21.442], [0.856, 1.53, 21.441], [2.785, 7.526, 15.431], [6.116, 5.371, 21.924], [0.861, 9.502, 21.642], [7.867, 6.78, 21.445], [4.185, 8.264, 17.627], [4.362, 9.501, 21.635], [9.612, 3.931, 23.456], [9.601, 4.321, 18.32], [2.43, 4.212, 17.826], [4.365, 8.033, 23.028], [2.575, 9.628, 18.074], [0.863, 8.035, 23.035], [9.614, 5.372, 21.932], [2.544, 0.362, 19.771], [6.115, 1.488, 23.388], [7.864, 8.032, 23.032], [4.363, 1.527, 21.436], [9.617, 0.383, 19.677], [7.866, 9.499, 21.638], [6.115, 6.737, 23.401], [9.656, 9.645, 17.946], [0.862, 2.784, 23.026], [7.965, 5.703, 17.788], [6.115, 10.615, 21.919], [0.866, 6.782, 21.45], [9.612, 9.183, 23.46], [2.612, 10.619, 21.925], [6.111, 3.93, 23.448], [7.856, 7.108, 19.329], [6.204, 2.999, 19.63], [9.612, 5.65, 19.823], [9.589, 8.153, 19.508], [2.612, 1.492, 23.392], [9.612, 10.619, 21.926], [7.828, 1.718, 19.368], [2.617, 5.372, 21.926], [4.995, 2.782, 17.511], [9.61, 1.489, 23.399], [2.715, 2.848, 19.242], [6.105, 5.632, 19.685], [0.855, 8.458, 17.761], [7.971, 3.13, 17.726], [8.704, 9.764, 12.334], [2.221, 6.2, 13.839], [4.4, 6.761, 16.122], [4.139, 9.425, 14.455], [8.254, 1.199, 11.614], [6.382, 4.827, 15.794], [4.15, 1.575, 16.081], [6.042, 7.921, 15.931], [4.389, 0.295, 17.932], [2.746, 10.492, 16.042], [4.217, 5.371, 14.555], [7.989, 6.884, 15.751], [7.838, 1.302, 15.728], [0.944, 1.294, 15.609], [0.608, 3.089, 17.738]]}, "run_times": ["melt and quench of 2 cells with the learned potential PET-MAD, 64 runs (161 atoms): 2,574 to 8,389 s each on 4 vCPUs (AMD EPYC, Intel Xeon).", "r²SCAN relaxation, 128 runs (161 atoms): 114 to 1,259 s each on 16 vCPUs (AMD EPYC, Intel Xeon).", "HSE06 single point, 4 runs (161 atoms): 429 to 962 s each on 16 vCPUs (AMD EPYC, Intel Xeon)."]}